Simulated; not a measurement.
{"formula": "V2O5", "space_group": "Pmmn", "property": "Seebeck coefficient against doping and temperature", "of": {"carriers": "holes"}, "method": {"name": "Boltzmann equation at a constant relaxation time, on r²SCAN's bands with spin–orbit coupling and without rVV10", "program": "The DFT code and BoltzTraP2 26.3.1", "known_error": "In our only tests with gaps over 1 eV in r²SCAN, on three oxides and TiCoSb, whose gaps reach 2.2 eV, it fell short of all 14 measured coefficients, typically by a third. Our checks add no k-points between the lines that a note describes, so a value can occasionally be off by several times what they show, above all where many bands cross near an edge, as in a supercell."}, "notes": ["Each mass is that of one parabolic band with as many holes and the same conductivity or Seebeck coefficient.", "The values without an axis are for grains of all orientations side by side.", "While one sign of carrier conducts, the coefficient depends on how the relaxation time changes with energy, and not on its length. The second set of values has scattering in proportion to the density of states, which in doped crystals missed measurements by more, nearly always falling short, and sometimes had the wrong sign.", "Doping only moves the Fermi level in the static crystal's bands, which is crude at 10²¹ per cm³. Phonon drag and polarons are left out, and whether the crystal can be so doped or so heated isn't calculated.", "The remaining notes are on the crystal's structure and ground state.", "In our tests on thirteen oxides of pentavalent V, the gap in r²SCAN was from 13% narrower than the measured one to 30% wider, and more often wider."], "caution": "Some of these results are doubtful; see the notes after them.", "structure": {"origin_choice": 2, "cell": {"a": 3.535, "b": 11.563, "c": 4.222}, "sites": [["V", "4e", 0.25, 0.1018, 0.1119], ["O", "2a", 0.25, 0.25, 0.0065], ["O", "4e", 0.25, 0.1032, 0.4853], ["O", "4e", 0.25, 0.5687, 0.9962]], "relaxed_in": "r²SCAN+rVV10", "starting_structure": "a measured one from the Crystallography Open Database"}, "values": {"net_doping_per_cm3": [1e+18, 1e+19, 1e+20, 1e+21], "seebeck_coefficient_microvolt_per_K": {"300 K": [702, 504, 307, 132], "600 K": [796, 597, 400, 211], "900 K": [847, 649, 451, 256]}, "seebeck_coefficient_with_scattering_by_density_of_states_microvolt_per_K": {"300 K": [661, 462, 266, 87], "600 K": [741, 543, 346, 157], "900 K": [794, 596, 398, 207]}, "seebeck_coefficient_by_axis_microvolt_per_K": {"a": {"300 K": [692, 493, 296, 114], "600 K": [776, 577, 380, 191], "900 K": [838, 639, 442, 251]}, "b": {"300 K": [744, 546, 356, 201], "600 K": [843, 644, 446, 246], "900 K": [869, 671, 472, 272]}, "c": {"300 K": [701, 503, 306, 129], "600 K": [794, 596, 398, 209], "900 K": [846, 647, 449, 255]}}, "conductivity_over_relaxation_time_1e18_per_ohm_m_s": {"300 K": [0.011, 0.11, 1.1, 10], "600 K": [0.0097, 0.097, 0.97, 9.4], "900 K": [0.0088, 0.088, 0.88, 8.5]}, "conductivity_over_relaxation_time_by_axis_1e18_per_ohm_m_s": {"a": {"300 K": [0.006, 0.06, 0.59, 5.3], "600 K": [0.0047, 0.047, 0.47, 4.3], "900 K": [0.004, 0.04, 0.39, 3.7]}, "b": {"300 K": [0.002, 0.02, 0.2, 2.4], "600 K": [0.0028, 0.028, 0.28, 3.0], "900 K": [0.0029, 0.029, 0.29, 3.0]}, "c": {"300 K": [0.024, 0.24, 2.4, 23], "600 K": [0.022, 0.22, 2.2, 21], "900 K": [0.019, 0.19, 1.9, 19]}}, "undoped_seebeck_coefficient_microvolt_per_K": {"900 K": 243}, "undoped_seebeck_coefficient_with_scattering_by_density_of_states_microvolt_per_K": {"900 K": -181}, "undoped_seebeck_coefficient_by_axis_microvolt_per_K": {"a": {"900 K": -631}, "b": {"900 K": null}, "c": {"900 K": 1078}}, "undoped_conductivity_over_relaxation_time_1e18_per_ohm_m_s": {"900 K": 3.6e-05}, "undoped_conductivity_over_relaxation_time_by_axis_1e18_per_ohm_m_s": {"a": {"900 K": 3.7e-05}, "b": {"900 K": null}, "c": {"900 K": 5.1e-05}}, "undoped_carriers_of_each_sign_per_cm3": {"900 K": 2300000000000000.0}, "fermi_level_below_the_valence_band_top_eV": {"300 K": [-0.15, -0.09, -0.03, 0.06], "600 K": [-0.35, -0.23, -0.11, 0.02], "900 K": [-0.58, -0.4, -0.22, -0.03]}, "conductivity_mass_in_electron_masses": {"300 K": [2.6, 2.6, 2.6, 2.8], "600 K": [2.9, 2.9, 2.9, 3.0], "900 K": [3.2, 3.2, 3.2, 3.3]}, "seebeck_mass_in_electron_masses": {"300 K": [5.0, 5.0, 5.0, 5.1], "600 K": [5.2, 5.2, 5.2, 5.3], "900 K": [5.2, 5.2, 5.2, 5.1]}, "highest_power_factor_over_relaxation_time_1e10_W_per_m_K2_s": {"300 K": 18, "600 K": 41, "900 K": 56}, "doping_at_that_power_factor_per_cm3": {"300 K": 1e+21, "600 K": 1e+21, "900 K": 1e+21}, "seebeck_coefficient_at_that_power_factor_microvolt_per_K": {"300 K": 132, "600 K": 211, "900 K": 256}, "gap_of_these_bands_eV": 2.05}, "ground_state": {"method": "r²SCAN+rVV10", "program": "dft", "energy_above_hull_meV_per_atom": null, "magnetic_order": "none"}, "notes_on_the_results": {"notes": ["The bands have a gap of 2.05 eV, against a gap of 2.05 eV without spin–orbit coupling.", "Within 0.3 eV of their top, the valence bands have maxima at the zone-boundary point k = (0.5, 0, 0.5) (one valley, shared by 2 bands), at the zone-boundary point k = (0.5, 0.5, 0.5) (one valley, shared by 2 bands, 0.06 eV lower) and at the zone-boundary point k = (0.5, 0, 0.5) (one valley, 0.23 eV lower). Here k is in the reciprocal axes of the conventional cell. Valleys with a barrier of under 15 meV between them count as one. Where two bands cross, the interpolation can make the crossing look like a valley.", "The sums count the calculated bands' states within 1.2 eV of the band edges, with BoltzTraP2's limit on the Fermi function's argument (fd._FD_XMAX) set to 60. For the second set, our script finds the mean squared velocity at each energy in bins of 0.005 meV, on up to eight randomly shifted k-meshes.", "BoltzTraP2 interpolated the bands from 684 k-points that symmetry leaves distinct, and misses further points near the edges by about 1 meV. The crystal's lattice planes lie up to 11.6 Å apart, so each k-point near a band edge was put on a line of 16 across the zone, at right angles to those planes. As a check, the sums were repeated with lines of half as many, and with a Fourier series that is smoother from one line to the next, each time with other random shifts. That changes the given tables of Seebeck coefficients and conductivities by 5% or less, with a coefficient's size taken as at least 86 μV/K and at most 500. Any that it changes by over 5%, or doesn't give, is null, as is an axis's coefficient wherever its conductivity is. So is any mass or power factor that rests on one, or itself changes by over 10%, or whose best doping isn't settled.", "The undoped values hang on the gap, and the coefficient above all on the assumption that electrons and holes have the same relaxation time. At 900 K the two sets disagree even in its sign, so the bands alone don't settle it. At 900 K they hold only for a perfect crystal, since a real one's defects can outnumber so few carriers. At 300 and 600 K so few carriers cross the gap that they aren't given.", "The highest power factor is sought among the dopings of 10¹⁷ to 10²¹ per cm³ that give the coefficient the carriers' own sign, and leave the Fermi level within 0.5 eV of the gap. At 300, 600 and 900 K it is still rising at one of those limits.", "The remaining notes are on the crystal's structure and ground state.", "The crystal's relaxation began in space group Pmn2_1 with 14 atoms in the primitive cell, and ended within 0.03 Å of the higher symmetry of space group Pmmn."]}, "run_times": {"this_property": ["r²SCAN single point, 2 runs (14 atoms): 6 s (48 k-points) and 13 s (224 k-points) on 4 vCPUs (AMD EPYC).", "r²SCAN single point with band energies (14 atoms, 48 k-points, bands at 97 k-points): 8 s on 16 vCPUs (AMD EPYC).", "r²SCAN single point with band energies, 2 runs (14 atoms, 48 k-points): 6 s (bands at 8 k-points) and 7 s (bands at 31 k-points) on 4 vCPUs (AMD EPYC).", "r²SCAN+SOC single point with band energies, 5 runs (14 atoms, 48 k-points): from 36 s (bands at 56 k-points) to 3.0 min (bands at 180 k-points) on 16 vCPUs, summing to 8.9 min.", "BoltzTraP2, band interpolation and Boltzmann transport, 3 runs (14 atoms, 12 bands): from 18 s (380 irreducible k-points) to 33 s (684 irreducible k-points) on 4 vCPUs (AMD EPYC), summing to 76 s.", "BoltzTraP2, band interpolation and search for valleys (14 atoms, 12 bands, 151 irreducible k-points): 3 s on 4 vCPUs (AMD EPYC).", "Together these used 2.5 vCPU-hours."]}}